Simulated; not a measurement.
{"formula": "Co2GeF8", "space_group": "P-1", "property": "refractive index and optical absorption", "method": {"name": "r²SCAN+U by independent particles, moved to HSE06's gap, without excitons, local fields, phonons or spin–orbit coupling", "program": "dft", "known_error": "We have no test on magnets, and in our tests on 54 other crystals with direct gaps over 1.2 eV, it missed the refractive index measured below the gap by 3% on average."}, "notes": ["In a magnet one shift for all transitions is crude, and those within an ion's own shell, which colour many such crystals, are missing.", "The onsets share the error of HSE06's gap. In our tests on 44 magnetic insulators of 3d metals, HSE06 missed the measured gap, mostly an edge of absorption, by 0.7 eV on average, and was usually too wide.", "The remaining notes are on the crystal's structure and ground state.", "The crystal's structure is within 0.1 Å of space group C2/m.", "In our tests on five chlorides and bromides, the gap in r²SCAN with a U was up to 1.5 eV too narrow. We have tested no fluoride, whose gap may be several eV too narrow.", "r²SCAN+U can choose the wrong magnetic order, or give one to a crystal that really has none.", "With a U, an order of the d orbitals can distort a crystal far more than it really does."], "caution": "Some of these results are doubtful; see the notes after them.", "structure": {"cell": {"a": 4.255, "b": 5.566, "c": 5.596, "alpha": 73.04, "beta": 88.71, "gamma": 88.12}, "sites": [["Co", "2i", 0.2553, 0.3744, 0.3792], ["Ge", "1a", 0, 0, 0], ["F", "2i", 0.2205, 0.0938, 0.7097], ["F", "2i", 0.2275, 0.7107, 0.0979], ["F", "2i", 0.2562, 0.6003, 0.604], ["F", "2i", 0.2591, 0.1576, 0.1504]], "relaxed_in": "r²SCAN+U (U = 2.3 eV on Co)", "starting_structure": "a calculated one from the Alexandria database"}, "values": {"refractive_index_at_long_wavelengths": 1.52, "electronic_permittivity": 2.31, "refractive_index_at_589_nm": 1.53, "refractive_index_at_589_nm_by_polarisation": {"at 48° from b": 1.52, "at 23° from a": 1.53, "at 38° from c": 1.54}, "birefringence_at_long_wavelengths": 0.014, "birefringence_at_589_nm": 0.014, "abbe_number": 69, "onset_of_direct_absorption_at_1_per_μm_eV": 5.27, "onset_above_band_gap_eV": 0.29, "onset_of_direct_absorption_at_10_per_μm_eV": 7.09, "direct_absorption_at_589_nm_per_μm": 0, "efficiency_of_an_ideal_solar_cell_0.5_μm_thick_by_direct_absorption_percent": 0.0}, "ground_state": {"method": "r²SCAN+U", "program": "dft", "energy_above_hull_meV_per_atom": 68, "magnetic_order": "antiferromagnetic"}, "notes_on_the_results": {"notes": ["Every transition is moved up by 1.02 eV, which makes the least direct gap 5.02 eV, as in HSE06. The band gap in HSE06 is 4.98 eV, and without phonons nothing is absorbed between the two.", "The transition across r²SCAN+U's least direct gap is forbidden or nearly so: its Kane energy 2|p|²/m is under 0.01 eV. No transition at that point up to 3.0 eV higher has a mean Kane energy of 1 eV.", "Some polarisation reaches 1 per μm at 5.11 eV, but from 5.35 to 5.74 eV none does, and only at 5.96 eV do they all. The first polarisation lies at 41° from a and the last at 37° from a, 77° apart. In between, the strongest absorption falls back to 0.15 per μm, at 5.41 eV.", "Up to 12 eV, the mean ε₂, smoothed by 0.1 eV, has peaks of 1.1 at 7.6 eV, 1.2 at 9.5 eV and 1.2 at 10.2 eV.", "A weaker band lies below the main absorption, and the onset at 1 per μm may be either's.", "The remaining notes are on the crystal's structure and ground state.", "The crystal's relaxation began in space group C2/m with 11 atoms in the primitive cell, and didn't keep that symmetry."]}, "run_times": {"this_property": ["HSE06 single point with band energies (22 atoms, 24 k-points, bands at 4 k-points, spin-polarised): 60 s on 16 vCPUs (AMD EPYC).", "r²SCAN+U single point with independent-particle optics (22 atoms, 168 k-points, 84-point k-mesh for the optics, 183 bands, k·p interpolation between the k-points, spin-polarised): 81 s on 16 vCPUs (AMD EPYC).", "r²SCAN+U single point with independent-particle optics (22 atoms, 168 k-points, 1 k-point for the optics, 56 empty bands, spin-polarised): 80 s on 16 vCPUs (AMD EPYC).", "Together these used 59 vCPU-minutes."]}}